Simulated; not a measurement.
{"material": "amorphous Zn₇₃Sn₂₇ oxide", "family": "amorphous oxide semiconductors", "design": {"base": "Zn", "second": "Sn", "second_percent": 27, "third": null, "third_percent": 0, "fourth": null, "fourth_percent": 0}, "nominal_atomic_percent": {"O": 55.95, "Sn": 11.89, "Zn": 32.16}, "method": "One cell of this glass, which learned potentials quenched from the melt and DFT then relaxed. One cell's values scatter about the glass's. Springs kept the hot anions from pairing. So fast a quench leaves more disorder than a real glass has, and the composition may really crystallise or unmix. VASP then calculated the cells in r²SCAN+rVV10 at one k-point, without spin. A cell counts as relaxed if no force is over 0.15 eV/Å. A learned potential proposes how the ions follow a strain or a field, and directions in which it slides are pinned. That can leave one cell's modulus a fifth too high. The moduli are Voigt's averages, an upper bound. Neighbours are counted within 1.32 times the cation's usual distance to its three nearest anions, and their means are over the cations. The mean bond length averages each kind of bond's median. The formation energy is from the elements' crystals and molecules, whose runs had their own cutoff and k-meshes, with no correction. The electrons' responses are plain r²SCAN's. ε∞ is from our DFT code, by perturbation theory on a 3×3×3 mesh, with the cells as VASP had relaxed them. The ions' part of κ is VASP's, with Born charges from a finite field at one k-point. The spectrum is VASP's, of independent electrons on a 3×3×3 mesh, with the empty bands raised by HSE06's shift. Tauc's line is fitted where α is 30,000 to 200,000 per cm, and no gap is given where it ends well below the cells' lowest transitions. The index is at 633 nm, from our DFT code's ε∞, with that spectrum's dispersion.", "check_against_measurements": {"summary": "Against measurements on dense films and bulk glasses of oxides and oxynitrides, this method's mean error, and its root-mean-square error in a change, were: density 1% low and 5% (45 cases); Young's modulus 18% low and 21% (29 cases); index 1% high and 3% (34 cases); dielectric constant κ 3% low and 37% (76 cases); Tauc gap 13% low and 23% (31 cases, and 1 with no value). Over amorphous materials of all sorts, they were 1% high and 2% for 50 bond lengths, and 1% high and 13% for 53 coordination numbers. No formation energy or thermal conductivity was compared. Those cases had ε∞ from VASP's finite field at one k-point, so the index and κ with our DFT code's ε∞ haven't been compared with measurements.", "properties": {"density": {"bar": "met", "least_change_taken_as_resolved": "12%"}, "Young's modulus": {"bar": "missed, with an error in a change of 21% (23% among films), against a bar of 11% and 64% for predicting no change", "least_change_taken_as_resolved": "26%"}, "refractive index": {"bar": "missed, with an error in a change of 4.1% among films, against a bar of 3.5% and 19% for predicting no change", "least_change_taken_as_resolved": "7%"}, "dielectric constant κ": {"bar": "missed, with an error in a change of 37% (45% among films), against a bar of 15% and 90% for predicting no change", "least_change_taken_as_resolved": "57%"}, "mean bond length": {"bar": "missed, with an error in a change of 2.7% among films, against a bar of 2% and 22% for predicting no change", "least_change_taken_as_resolved": "4%"}, "mean coordination number": {"bar": "missed, with an error in a change of 13% (15% among films), against a bar of 10% and 69% for predicting no change", "least_change_taken_as_resolved": "17%"}}}, "atoms_in_the_cell": {"O": 56, "Sn": 12, "Zn": 32}, "density_g_per_cm3": 6.084, "youngs_modulus_gpa": 110.067, "mean_coordination": 4.818, "mean_bond_length_angstrom": 2.023, "formation_energy_ev_per_atom": -1.628, "static_dielectric_constant": 14.414, "refractive_index": 2.159, "bulk_modulus_gpa": 115.001, "shear_modulus_gpa": 41.055, "electronic_dielectric_constant": 4.369, "hse06_gap_between_levels_at_gamma_ev": 2.097, "failures": [], "structure_from_the_learned_potential": {"cubic_cell_side_angstrom": 10.7, "positions_angstrom": {"O": [[6.369, 7.432, 0.861], [3.252, 0.164, 8.463], [5.194, 0.866, 6.802], [3.479, 4.423, 3.474], [4.174, 7.254, 2.845], [0.716, 8.59, 2.682], [8.643, 9.289, 1.999], [9.272, 6.634, 3.615], [4.06, 9.516, 4.97], [6.625, 5.736, 3.141], [2.675, 5.648, 8.241], [9.48, 9.268, 5.066], [3.276, 2.625, 6.188], [7.307, 2.338, 9.427], [5.074, 0.916, 3.465], [3.809, 7.846, 7.119], [3.025, 7.846, 10.541], [6.357, 8.629, 6.678], [2.189, 2.696, 8.831], [8.348, 2.666, 7.082], [7.679, 0.681, 4.528], [10.327, 3.828, 1.398], [8.413, 3.616, 4.142], [8.372, 7.671, 8.863], [5.488, 9.475, 9.067], [4.774, 5.912, 5.502], [1.73, 6.97, 4.997], [10.223, 2.281, 9.773], [5.147, 3.885, 8.141], [8.498, 10.356, 10.109], [5.665, 6.568, 9.047], [0.374, 3.985, 4.244], [8.441, 4.974, 9.143], [8.802, 6.429, 1.042], [5.526, 10.015, 1.078], [6.317, 4.794, 0.37], [8.025, 0.034, 7.342], [4.641, 1.972, 10.135], [7.376, 5.64, 6.677], [2.089, 2.623, 1.386], [0.952, 0.206, 0.177], [10.491, 4.653, 7.023], [0.747, 5.126, 10.002], [6.024, 3.129, 5.089], [3.621, 5.098, 0.568], [7.426, 1.692, 1.602], [3.085, 9.674, 1.974], [1.331, 6.016, 2.134], [0.322, 8.248, 10.538], [6.553, 8.698, 3.647], [5.355, 3.223, 2.175], [2.444, 1.161, 3.775], [10.554, 0.853, 2.68], [10.58, 1.582, 5.632], [10.541, 10.634, 8.205], [0.314, 7.34, 7.831]], "Sn": [[7.447, 6.352, 10.214], [9.73, 3.357, 5.741], [7.688, 7.417, 2.518], [6.734, 2.152, 3.469], [8.862, 1.203, 8.815], [3.973, 2.208, 8.063], [4.528, 9.693, 7.225], [1.679, 4.463, 0.931], [5.679, 6.738, 7.047], [4.898, 5.35, 2.171], [6.241, 2.804, 0.326], [4.837, 9.622, 2.977]], "Zn": [[4.211, 5.155, 9.362], [0.831, 2.097, 3.98], [1.301, 4.238, 8.174], [9.605, 4.75, 2.947], [7.37, 10.448, 0.996], [1.252, 1.042, 9.074], [1.555, 6.885, 9.498], [10.532, 7.203, 1.466], [7.48, 9.36, 5.258], [9.71, 4.119, 10.266], [9.969, 10.612, 6.35], [1.503, 10.403, 2.823], [9.362, 6.15, 7.712], [3.843, 1.049, 5.107], [1.976, 6.88, 6.909], [7.359, 9.281, 8.519], [4.927, 8.087, 10.428], [7.119, 3.918, 8.037], [2.482, 7.688, 1.988], [10.685, 7.831, 4.357], [9.196, 10.52, 3.508], [0.212, 1.888, 1.046], [6.995, 4.929, 4.882], [4.229, 4.039, 5.35], [4.606, 0.093, 10.237], [10.059, 9.813, 0.688], [3.694, 7.504, 4.816], [6.995, 1.446, 6.288], [10.151, 8.761, 8.82], [2.103, 9.458, 0.062], [3.545, 2.381, 2.635], [1.788, 5.291, 4.017]]}}, "structure_relaxed_by_dft": {"cubic_cell_side_angstrom": 10.639, "positions_angstrom": {"O": [[6.343, 7.399, 0.877], [3.192, 0.158, 8.436], [5.15, 0.869, 6.801], [3.466, 4.392, 3.454], [4.164, 7.219, 2.823], [0.704, 8.527, 2.656], [8.592, 9.217, 1.988], [9.184, 6.568, 3.659], [4.015, 9.474, 4.965], [6.592, 5.69, 3.124], [2.651, 5.609, 8.168], [9.433, 9.192, 5.048], [3.216, 2.611, 6.166], [7.261, 2.316, 9.361], [5.056, 0.914, 3.457], [3.765, 7.789, 7.101], [3.013, 7.773, 10.48], [6.3, 8.578, 6.656], [2.186, 2.715, 8.828], [8.321, 2.651, 7.043], [7.644, 0.669, 4.507], [10.262, 3.79, 1.381], [8.351, 3.567, 4.091], [8.318, 7.64, 8.832], [5.438, 9.442, 9.03], [4.769, 5.872, 5.461], [1.726, 6.927, 4.947], [10.178, 2.276, 9.697], [5.118, 3.89, 8.066], [8.466, 10.302, 10.046], [5.634, 6.536, 9.014], [0.359, 3.965, 4.197], [8.384, 4.949, 9.08], [8.765, 6.358, 1.063], [5.5, 9.972, 1.079], [6.294, 4.773, 0.383], [7.974, 0.022, 7.283], [4.613, 1.974, 10.078], [7.365, 5.636, 6.637], [2.084, 2.581, 1.378], [0.956, 0.201, 0.172], [10.43, 4.655, 6.956], [0.73, 5.105, 9.935], [5.992, 3.094, 5.095], [3.606, 5.055, 0.558], [7.419, 1.691, 1.587], [3.076, 9.619, 1.944], [1.328, 5.969, 2.105], [0.327, 8.198, 10.46], [6.517, 8.65, 3.657], [5.336, 3.201, 2.171], [2.431, 1.136, 3.752], [10.48, 0.841, 2.654], [10.553, 1.583, 5.602], [10.496, 10.58, 8.143], [0.291, 7.32, 7.744]], "Sn": [[7.414, 6.322, 10.167], [9.677, 3.344, 5.691], [7.648, 7.374, 2.532], [6.721, 2.151, 3.452], [8.821, 1.201, 8.739], [3.947, 2.213, 8.028], [4.478, 9.634, 7.195], [1.672, 4.414, 0.901], [5.643, 6.694, 7.023], [4.873, 5.318, 2.156], [6.216, 2.788, 0.325], [4.816, 9.567, 2.97]], "Zn": [[4.166, 5.144, 9.308], [0.832, 2.094, 3.923], [1.265, 4.209, 8.115], [9.526, 4.732, 2.901], [7.338, 10.392, 0.982], [1.262, 1.038, 9.016], [1.536, 6.848, 9.422], [10.486, 7.147, 1.426], [7.443, 9.32, 5.274], [9.637, 4.098, 10.202], [9.936, 10.552, 6.291], [1.492, 10.334, 2.801], [9.278, 6.141, 7.631], [3.814, 1.04, 5.094], [1.95, 6.85, 6.852], [7.304, 9.247, 8.496], [4.903, 8.052, 10.385], [7.08, 3.897, 7.982], [2.469, 7.636, 1.966], [10.622, 7.759, 4.342], [9.14, 10.444, 3.491], [0.191, 1.868, 1.025], [6.954, 4.908, 4.864], [4.198, 4.006, 5.331], [4.529, 0.095, 10.209], [10.014, 9.753, 0.694], [3.674, 7.454, 4.785], [6.936, 1.456, 6.254], [10.085, 8.73, 8.758], [2.104, 9.399, 0.042], [3.544, 2.337, 2.612], [1.777, 5.25, 3.979]]}}, "run_times": ["r²SCAN response to a field in our DFT code, 4 runs (100 to 102 atoms): 26 to 28 s each on one H100."]}